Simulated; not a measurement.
{"formula": "CrO2", "space_group": "P4_2/mnm", "property": "relaxed structure and ground state", "method": {"name": "r²SCAN", "program": "dft", "in_general": "The crystal is relaxed with density functional theory in a plane-wave PAW code, using r²SCAN, a meta-GGA functional, with spin. DFT starts from a learned potential's guess (PET-MAD or PET-OMat) where that lies near the starting structure, and from the starting structure too where the guess goes far. A few collinear magnetic orders are tried wherever a moment survives, and the relaxation keeps the starting symmetry unless such an order lowers it. All this is at 0 K, for perfectly ordered crystals, without zero-point energy, spin–orbit coupling, a Hubbard U or long-range dispersion forces.", "caveats": ["The ground state's runs didn't search the filling of the open d or f shell, so a state of lower energy, perhaps with a gap, may have been missed."]}, "structure": {"cell": {"a": 4.403, "c": 2.913}, "sites": [["Cr", "2a", 0, 0, 0], ["O", "4f", 0.3027, 0.3027, 0]], "relaxed_in": "r²SCAN", "starting_structure": "a measured one from the Crystallography Open Database", "before_relaxation": {"space_group": "P4_2/mnm", "cell": {"a": 4.421, "c": 2.917}, "sites": [["Cr", "2a", 0, 0, 0], ["O", "4f", 0.301, 0.301, 0]]}}, "values": {"volume_Å3_per_atom": 9.41, "density_g_per_cm3": 4.94, "formation_energy_eV_per_atom": -2.185, "cohesive_energy_eV_per_atom": 5.24, "band_gap_eV": 0.0, "magnetic_order": "ferromagnetic", "net_spin_moment_μB_per_formula_unit": 2.0, "largest_atomic_spin_moment_μB": 1.83}, "measured": ["Measured at an unlisted temperature: a = 4.421 Å and c = 2.917 Å (Baur and Khan, Acta Crystallographica B, 1971; COD 9007540). The relaxed volume is 0.9% smaller. In the measured cell, the relaxed fractional coordinates put every atom within 0.02 Å of its measured place."], "notes_on_the_results": {"notes": ["Relaxed CrO₂: space group P4_2/mnm, 6 atoms in the primitive cell, 9.41 Å³ per atom, 4.94 g/cm³", "Neighbours: Cr has 6 O (2 at 1.88 and 4 at 1.91 Å) [CrO₆ octahedron, angles 80 to 100°]. O has 3 Cr (1 at 1.88 and 2 at 1.91 Å). The shortest Cr–Cr distance is 2.91 Å.", "Formation energy: −2.185 eV per atom, from antiferromagnetic bcc Cr (space group Im-3m) and O₂ molecules.", "Magnetism: ferromagnetic, with a net moment of 2.00 μB per formula unit (μ₀M = 0.826 T). The moments within atomic spheres, whose radii are about 0.4 of each atom's shortest bond and so grow with it, are Cr 1.83, O −0.11 μB.", "This is the lowest state found from 16 collinear starts. On the structure relaxed from parallel spins, rougher runs with fewer k-points give the states these energies in meV per Cr, by the share of Cr–Cr pairs that are opposed: parallel, 0; none at 2.91 Å, 1/4 at 3.44 Å and half at 4.40 Å, +49; half at 2.91 Å, 1/4 at 3.44 Å and none at 4.40 Å, +75; none at 2.91 Å, half at 3.44 Å and half at 4.40 Å, +86; all at 2.91 Å, half at 3.44 Å and half at 4.40 Å, +172. With each relaxed and with the full k-points, the best other state lies 49 meV per Cr higher. The best other state turns over less often than the simplest orders do, as with two layers up and two down, or unevenly, as with one spin in four. The lowest of those simplest orders lies at +149 meV per Cr with the full k-points. The list leaves out further states, from +154 up.", "Band gap (r²SCAN): none, so it is a metal. Its electrons could fill whole bands, but these overlap the next by at least 1.09 eV. The density of states at the Fermi level, averaged over about 0.1 eV, is 0.14 per eV per atom. Its spin polarisation is 100%, in favour of the majority spin. It is a half-metal: the minority spin has a gap of 2.50 eV, with the Fermi level 0.98 eV above the gap's lower edge."]}, "run_times": {"this_calculation": ["r²SCAN single point, 23 runs: from 3 s (6 atoms, 144 k-points, spin-polarised) to 42 s (24 atoms, 100 k-points, spin-polarised, light settings) on 4 vCPUs, summing to 5.0 min.", "r²SCAN single point, 4 runs (spin-polarised): from 14 s (12 atoms, 780 k-points) to 35 s (24 atoms, 390 k-points) on 16 vCPUs (AMD EPYC), summing to 97 s.", "r²SCAN relaxation (6 atoms, 648 k-points, spin-polarised, 6 steps): 47 s on 4 vCPUs (AMD EPYC).", "r²SCAN relaxation, 5 runs (spin-polarised): from 22 s (24 atoms, 196 k-points, 2 steps) to 2.7 min (24 atoms, 180 k-points, 8 steps) on 16 vCPUs, summing to 5.8 min.", "r²SCAN single point with band energies (6 atoms, 1,536 k-points, bands at 344 k-points, spin-polarised): 11 s on 16 vCPUs (AMD EPYC).", "r²SCAN single point with band energies (6 atoms, 1,536 k-points, bands at 8 k-points, spin-polarised): 18 s on 4 vCPUs (AMD EPYC).", "Together these used 2.4 vCPU-hours."]}}